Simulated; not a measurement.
{"material": "amorphous Si₇₅Y₂₅ oxide", "nominal_atomic_percent": {"O": 65.22, "Si": 26.09, "Y": 8.7}, "how_its_cells_were_made": "The learned potential PET-MAD-S 1.6 cooled 6 melts of about 100 atoms (starting temperature 3800 to 4400 K) at 83 to 96 K/ps, with its pressure corrected to DFT's, to 45% of their starting temperature, and then to 300 K in a few ps. VASP, in r²SCAN+rVV10 without spin, then relaxed each glass's atoms and volume at 0 K. Springs kept the hot anions from pairing. So fast a quench leaves more disorder than a real glass has, and the composition may really crystallise or unmix.", "cell": "Number 4 of 6. One cell's values scatter about the glass's.", "atoms_in_the_cell": {"O": 64, "Si": 26, "Y": 8}, "structure": {"method": "A learned potential's quench, last relaxed in r²SCAN+rVV10 by our DFT code.", "cubic_cell_side_angstrom": 11.079, "positions_angstrom": {"O": [[5.54, 10.58, 2.23], [0.42, 4.05, 3.38], [8.78, 7.87, 0.22], [10.81, 5.63, 5.36], [0.29, 3.68, 0.85], [9.66, 0.06, 1.46], [10.31, 9.88, 3.72], [10.7, 9.21, 10.21], [2.61, 3.18, 2.16], [1.11, 9.64, 8.19], [6.24, 8.7, 4.05], [4.84, 1.97, 1.45], [1.97, 6.55, 4.31], [4.36, 7.06, 0.17], [4.59, 4.68, 1.45], [4.9, 9.62, 10.63], [9.37, 7.32, 8.77], [8.41, 5.82, 2.05], [6.26, 8.25, 1.33], [6.35, 7.98, 9.58], [3.61, 0.19, 9.21], [8.67, 4.8, 8.3], [1.94, 2.13, 4.81], [8.18, 3.2, 1.93], [9.84, 10.47, 6.29], [4.99, 4.72, 9.81], [4.2, 2.83, 8.12], [1.02, 1.22, 7.14], [8.69, 8.33, 5.18], [8.92, 4.34, 4.19], [4.16, 6.89, 2.85], [3.4, 0.55, 3.32], [3.23, 3.12, 10.73], [7.05, 10.08, 6.23], [1.63, 6.46, 6.9], [0.52, 1.57, 2.2], [6.24, 1.05, 7.5], [7.27, 5.76, 10.72], [6.76, 3.39, 8.36], [1.19, 7.19, 9.63], [1.64, 3.81, 6.75], [4.45, 9.14, 7.48], [4.55, 6.4, 7.69], [2.29, 5.97, 1.27], [0.07, 0.92, 10.37], [0.06, 5.09, 8.53], [2.48, 4.74, 8.96], [3.93, 0.85, 5.89], [6.49, 4.48, 3.63], [8.02, 9.6, 2.52], [8.45, 9.83, 9.18], [2.13, 9.47, 10.59], [5.91, 3.33, 6.02], [3.23, 0.05, 0.87], [9.85, 5.63, 10.69], [0.24, 8.25, 5.52], [6.41, 7.64, 6.46], [8.5, 0.74, 3.86], [10.63, 2.92, 5.56], [4.28, 5.18, 4.87], [9.01, 2.01, 7.62], [3.96, 7.74, 5.38], [4.48, 2.73, 4.05], [8.75, 2.77, 10.05]], "Si": [[7.13, 8.68, 5.42], [9.12, 10.7, 2.91], [3.49, 10.39, 10.51], [9.19, 8.57, 9.89], [1.0, 3.1, 2.2], [8.48, 6.26, 0.48], [3.45, 1.58, 4.57], [6.47, 9.28, 2.55], [1.03, 2.45, 6.11], [3.87, 3.26, 1.17], [4.34, 0.54, 2.01], [3.81, 3.83, 9.36], [4.74, 7.68, 6.8], [7.96, 4.43, 2.87], [8.36, 3.15, 8.58], [1.07, 8.74, 9.53], [3.86, 6.15, 1.42], [0.88, 6.76, 5.48], [5.32, 3.97, 4.62], [3.6, 6.56, 4.33], [5.54, 8.12, 10.96], [10.06, 9.25, 5.23], [10.46, 4.23, 4.59], [5.67, 2.55, 7.46], [1.49, 5.08, 7.71], [9.75, 5.76, 9.04]], "Y": [[0.69, 10.91, 0.92], [9.65, 2.21, 0.75], [8.12, 0.89, 5.91], [1.13, 5.32, 10.79], [6.39, 5.81, 8.76], [10.49, 0.24, 8.45], [6.29, 10.02, 8.38], [2.84, 10.77, 7.29]]}}, "density": {"method": "The volume that VASP's r²SCAN+rVV10 gave after the learned potential's quench.", "known_error": "It was 4% from the measured density (root mean square) in 45 oxide glasses and dense films.", "g_per_cm3": 3.01}, "thermal_conductivity": {"method": "Calculated by the harmonic theory of Allen and Feldman, in r²SCAN+rVV10 without spin, by our plane-wave PAW DFT code. That relaxed the cell's atoms again at its volume, to 0.003 eV/Å, and found its force constants by perturbation theory, at 500 eV and Γ. They were interpolated to 4×4×4 wavevectors, with the long-ranged forces of the Born charges. A mode's diffusivity sums its couplings to the others by the heat flux, and we gave that sum's delta function a Gaussian's standard deviation of 1.4 meV, which is four spacings of the lower half of the modes. The modes have Bose–Einstein statistics, and the structure is frozen at every temperature. Anharmonicity, the long free paths of sound waves, any electrons' heat and a film's interfaces are left out.", "known_error": "It usually reads low, and it failed its check on films. For about 55 bulk oxide glasses at room temperature, it gave a median 0.8 of the measured value, and 0.65 to 1.1 for eight in ten. About a quarter of those were measured as diffusivities, which we multiplied by our own heat capacities. For 19 oxide and nitride films the median was 0.8 too, but that range was 0.5 to 1.6, and it predicted the changes between one laboratory's films no better than assuming none. In–Zn and In–Ga–Zn oxides read 0.45 to 0.75, and no oxide of Hf or Zr could be checked. Other temperatures are nearly unchecked, and the cold values can be much lower still, as Si₃N₄'s was at 100 K.", "at_300_k_w_per_m_k": 0.788, "along_x_y_and_z_at_300_k_w_per_m_k": [0.806, 0.711, 0.847], "by_temperature_w_per_m_k": {"100 K": 0.404, "150 K": 0.554, "200 K": 0.657, "250 K": 0.732, "300 K": 0.788, "400 K": 0.866, "500 K": 0.915, "600 K": 0.947}}, "dielectric_response": {"method": "Perturbation theory in r²SCAN+rVV10 by our DFT code, on a shifted 2×2×2 mesh, with the ions' part from the harmonic modes at Γ. One soft mode can dominate that part in a cell.", "known_error": "These weren't themselves checked against measurements. In 356 oxide cells both constants were a median 2% above those of a method in VASP, whose static constant erred by about 25% against measured oxides. That one was 1.6 to 1.8 times too high for five of nine films with much La or Zr, and only 0.4 to 0.6 of the four highest measured constants, those of Nb₂O₅, SrTa₂O₆, LaLuO₃ and a bismuth borate.", "electronic_dielectric_constant": 2.57, "static_dielectric_constant": 6.97, "mean_born_charges_e": {"O": -1.77, "Si": 3.28, "Y": 3.52}}, "run_times": ["r²SCAN+rVV10 relaxation, perturbation theory with a field and Allen–Feldman sums in our DFT code (98 atoms): 427 s on 16 vCPUs (AMD EPYC)."]}